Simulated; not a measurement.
{"formula": "CsLiZrSe3", "space_group": "P2_1/m", "property": "band gap", "method": {"name": "HSE06, without phonons or spin–orbit coupling, but for the values that name the coupling", "program": "dft", "known_error": "In our tests on 150 semiconductors to which it gave 1 to 4 eV, HSE06 missed the measured gap by 0.3 eV on average, and was up to about 1 eV too narrow in ionic ones."}, "notes": ["The change that spin–orbit coupling makes to the gap is from HSE06 made self-consistent with it.", "In our tests on 16 gaps under 4 eV, HSE06 with the coupling was 0.2 eV narrower than measured on average, and it can be 1 eV narrower in an ionic crystal.", "Coordinates of k are in the reciprocal axes of the conventional cell."], "caution": "The crystal's structure or ground state is in some doubt; see the notes after the results.", "values": {"band_gap_eV": 1.79, "gap_type": "indirect, but nearly direct", "valence_top_at": "Γ", "conduction_bottom_at": "zone-boundary point k = (0, 0, 0.5)", "least_direct_gap_eV": 1.8, "least_direct_gap_at": "Γ", "band_gap_with_spin_orbit_eV": 1.66, "least_direct_gap_with_spin_orbit_eV": 1.68}, "structure": {"cell": {"a": 9.259, "b": 4.002, "c": 9.957, "beta": 112.36}, "sites": [["Cs", "2e", 0.2284, 0.25, 0.265], ["Li", "2e", 0.0753, 0.25, 0.6034], ["Zr", "2e", 0.6806, 0.25, 0.1532], ["Se", "2e", 0.1333, 0.25, 0.871], ["Se", "2e", 0.5255, 0.25, 0.8549], ["Se", "2e", 0.7848, 0.25, 0.4356]], "relaxed_in": "r²SCAN+rVV10", "starting_structure": "a calculated one from the Alexandria database"}, "ground_state": {"method": "r²SCAN+rVV10", "program": "dft", "energy_above_hull_meV_per_atom": 7, "band_gap_eV": 1.36, "magnetic_order": "none"}, "notes_on_the_results": {"notes": ["The remaining notes are on the crystal's structure and ground state.", "The crystal lies 7 meV per atom above another structure of this formula, one from OQMD in space group Cmcm."]}, "run_times": {"this_property": ["HSE06 single point with band energies, 2 runs (12 atoms): 13 s (12 k-points, bands at 4 k-points) and 26 s (48 k-points, bands at 3 k-points) on 16 vCPUs (AMD EPYC).", "r²SCAN+SOC single point with band energies (12 atoms, 24 k-points, with a search for the band edges over many further k-points): 12 s on 16 vCPUs (AMD EPYC).", "HSE06+SOC single point with band energies (12 atoms, 12 k-points, bands at 1 k-point): 2.1 min on 16 vCPUs (Intel Xeon).", "r²SCAN single point, 2 runs (12 atoms): 9 s (32 k-points) and 29 s (120 k-points) on 4 vCPUs (Intel Xeon).", "r²SCAN single point with band energies (12 atoms, 32 k-points, bands at 85 k-points): 8 s on 16 vCPUs (AMD EPYC).", "r²SCAN single point with band energies (12 atoms, 32 k-points, bands at 25 k-points): 19 s on 4 vCPUs (Intel Xeon).", "Together these used 54 vCPU-minutes."]}}